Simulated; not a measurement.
{"formula": "La6AuTe5", "space_group": "C2/m", "property": "Mössbauer parameters", "of": {"nucleus": "197Au"}, "method": {"name": "r²SCAN+rVV10", "program": "dft", "known_error": "Those of linear gold(I) were 11 to 38% too small, and those of square-planar gold(III) up to 1.9 mm/s off, most of all where the measured one is near zero."}, "notes": ["Spin–orbit coupling is left out, which can move the gradients at and beside Au and Te. In our tests it moved some heavy elements' by next to nothing, and Bi's in Bi₂Se₃ by over half.", "The line was fitted to shifts from −1.47 to +2.45 mm/s, so one outside that range may be further off."], "structure": {"cell": {"a": 7.9, "b": 13.637, "c": 7.866, "beta": 109.63}, "sites": [["La", "4i", 0.2375, 0, 0.753], ["La", "8j", 0.2382, 0.1597, 0.2385], ["Au", "2a", 0, 0, 0], ["Te", "2d", 0, 0.5, 0.5], ["Te", "4g", 0, 0.3354, 0], ["Te", "4h", 0, 0.1749, 0.5]], "relaxed_in": "r²SCAN+rVV10", "starting_structure": "a calculated one from the Alexandria database"}, "values": {"sites": {"Au": {"isomer_shift_mm_per_s": null, "quadrupole_splitting_mm_per_s": -0.83, "Vzz_1e21_V_per_m2": -7.86, "asymmetry": 0.07, "Vzz_axis": "towards a neighbouring La"}}}, "ground_state": {"method": "r²SCAN+rVV10", "program": "dft", "energy_above_hull_meV_per_atom": 0, "magnetic_order": "none"}, "notes_on_the_results": {"notes": ["The parameters are for atoms at rest. Velocities are for the γ ray of 77.3 keV. The splitting has the sign of eQVzz, for the ground level's tabulated quadrupole moment Q of +547 mb (Stone, IAEA, INDC(NDS)-0833, 2021).", "At Au the isomer shift comes out as +7.90 mm/s.", "At Au, a coarser mesh of k-points changes the quadrupole splitting by 0.09 mm/s.", "By Löwdin's projections in the DFT code, Au's d orbitals hold 9.51 electrons, and dxy + dx²−y² − (dxz + dyz)/2 − dz² is −0.01, with z along the axis of Vzz. These counts move charge from anions to cations, so they compare only between sites with like neighbours, and to about 0.03 electron. A positive imbalance makes Vzz more positive, but uneven p orbitals, which aren't counted, often outweigh it.", "The isomer shift is against a source in Pt, from the density at the nucleus by a straight line that is fitted to the measured shifts of 12 sites. It misses those by nearly a fifth of their range, so the shift isn't given as a value."]}, "run_times": {"this_property": ["r²SCAN+rVV10 single point with electric field gradients (12 atoms, 8×8×8 k-mesh): 49 s on 16 vCPUs (Intel Xeon).", "r²SCAN+rVV10 single point with electric field gradients on a coarser k-mesh as a check (12 atoms, 294 k-points): 84 s on 4 vCPUs (Intel Xeon).", "r²SCAN+rVV10 single point (12 atoms, 294 k-points): 39 s on 16 vCPUs (AMD EPYC).", "Together these used 29 vCPU-minutes."]}}